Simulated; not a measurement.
{"material": "Pb(001) on MoSi-ended Mo₃Si(001) (A15 structure)", "family": "metal films on silicides and a germanide", "design": {"metal": "Pb(001)", "substrate": "Mo3Si(001):MoSi"}, "interface": "Pb(001) on MoSi-ended Mo₃Si(001) (A15 structure)", "metal_structure": "fcc", "model": "A clean film on a clean face, at 0 K. It is strained to a common cell with at least six of its atoms to a layer, and never to a smaller one or a multiple of that, even where the two lattices match, so it usually meets the face at many different sites. The work of adhesion is the work to part them, or twice the metal's surface energy if that is less. The contact angle follows from it by the Young–Dupré equation.", "method": "r²SCAN+rVV10 with PAW at 450 eV, in the DFT code. The learned potential PET-MAD searched for the face's reconstruction and the film's placing, and DFT relaxed the lowest that it found, with the ceramic's lower half held and the film's outer layers rigid. There is no dipole correction. Each material's crystal and surface energy, and an insulator's band edges, were calculated once beforehand, and aren't among this design's timed runs.", "check_against_measurements": {"summary": "No measurement of wetting was found for these crystals, so the values are unchecked. On insulating oxides and halides, the same method's changes were 0.73 J/m² off, against 0.84 for predicting none.", "properties": {}}, "warnings": ["This face's ending names its highest atoms, or an ionic crystal's highest cation, which needn't make up its whole outer plane."], "caution": "Some of these results are doubtful; see the notes after them.", "work_of_adhesion_J_per_m2": 0.93, "work_to_part_J_per_m2": 1.63, "work_to_part_before_sides_relax_J_per_m2": 2.19, "work_to_part_by_PET_MAD_J_per_m2": 1.56, "given_back_as_sides_relax_J_per_m2": {"film": 0.41, "ceramic": 0.16}, "contact_angle_degrees": 0, "metal_surface_energy_J_per_m2": 0.47, "ceramic_surface_energy_mean_of_both_faces_J_per_m2": 3.13, "first_layer_above_highest_ceramic_atom_angstrom": 2.38, "first_layer_to_nearest_ceramic_atom": {"Pb–Mo": {"least_angstrom": 2.9, "mean_angstrom": 3.01, "film_atoms": 10, "film_atoms_near_the_least": 10, "near_means_within_angstrom": 0.35}, "Pb–Si": {"least_angstrom": 3.19, "mean_angstrom": 3.44, "film_atoms": 10, "film_atoms_near_the_least": 5, "near_means_within_angstrom": 0.35}}, "in_the_top_angstrom_of_a_cell_of_the_bare_face": "1 Si and 2 Mo", "area_angstrom2": 118.8, "film_principal_strains": [-0.0161, -0.0161], "angle_as_laid_between_film_shortest_in_plane_bond_and_face_shortest_repeat_degrees": 8.1, "k_mesh": [3, 3, 1], "crystals": ["Mo₃Si is indexed in Pm-3n, with a = 4.874 Å, as DFT relaxed it. It started from the Crystallography Open Database's entry 1539541, which PET-MAD relaxed first."], "structure_relaxed_by_PET_MAD": {"cell_angstrom": [[4.874, 9.748, 0.0], [-9.748, 4.874, 0.0], [0.0, 0.0, 29.844]], "elements": ["Mo", "Mo", "Mo", "Mo", "Mo", "Mo", "Mo", "Mo", "Mo", "Mo", "Si", "Si", "Si", "Si", "Si", "Mo", "Mo", "Mo", "Mo", "Mo", "Mo", "Mo", "Mo", "Mo", "Mo", "Mo", "Mo", "Mo", "Mo", "Mo", "Si", "Si", "Si", "Si", "Si", "Mo", "Mo", "Mo", "Mo", "Mo", "Mo", "Mo", "Mo", "Mo", "Mo", "Mo", "Mo", "Mo", "Mo", "Mo", "Si", "Si", "Si", "Si", "Si", "Mo", "Mo", "Mo", "Mo", "Mo", "Mo", "Mo", "Mo", "Mo", "Mo", "Mo", "Mo", "Mo", "Mo", "Mo", "Si", "Si", "Si", "Si", "Si", "Mo", "Mo", "Mo", "Mo", "Mo", "Pb", "Pb", "Pb", "Pb", "Pb", "Pb", "Pb", "Pb", "Pb", "Pb", "Pb", "Pb", "Pb", "Pb", "Pb", "Pb", "Pb", "Pb", "Pb", "Pb", "Pb", "Pb", "Pb", "Pb", "Pb", "Pb", "Pb", "Pb", "Pb", "Pb", "Pb", "Pb", "Pb", "Pb", "Pb", "Pb", "Pb", "Pb", "Pb", "Pb"], "positions_angstrom": [[-3.647, 4.874, 13.794], [-3.635, 9.746, 13.817], [-8.508, 4.874, 13.812], [1.226, 4.873, 13.816], [1.23, 9.74, 13.823], [-1.239, 4.869, 13.812], [-1.238, 9.745, 13.817], [-6.102, 4.869, 13.793], [-6.101, 9.75, 13.821], [3.652, 9.743, 13.816], [-2.424, 2.43, 13.782], [-2.442, 7.314, 13.77], [-2.431, 12.183, 13.77], [-7.321, 7.318, 13.78], [2.438, 7.312, 13.777], [0.005, 12.182, 12.801], [-4.876, 7.309, 12.802], [-4.872, 12.183, 12.802], [0.002, 2.436, 12.8], [0.002, 7.311, 12.802], [-2.436, 1.208, 11.439], [-2.436, 6.083, 11.434], [-2.434, 10.956, 11.436], [-7.312, 6.085, 11.436], [2.437, 6.082, 11.436], [-2.436, 3.661, 11.438], [-2.438, 8.536, 11.438], [-2.437, 13.411, 11.434], [-7.312, 8.538, 11.439], [2.438, 8.538, 11.438], [-4.874, 4.874, 11.432], [-4.873, 9.748, 11.445], [0.002, 0.0, 11.442], [-0.001, 4.874, 11.442], [0.0, 9.748, 11.445], [-4.872, 2.433, 10.317], [-4.873, 7.312, 10.317], [-4.873, 12.183, 10.317], [0.002, 2.436, 10.316], [0.002, 7.31, 10.318], [-3.656, 4.874, 9.016], [-3.656, 9.748, 9.016], [-8.53, 4.874, 9.016], [1.218, 4.874, 9.016], [1.218, 9.748, 9.016], [-1.218, 4.874, 9.016], [-1.218, 9.748, 9.016], [-6.093, 4.874, 9.016], [-6.093, 9.748, 9.016], [3.656, 9.748, 9.016], [-2.437, 2.437, 9.016], [-2.437, 7.311, 9.016], [-2.437, 12.185, 9.016], [-7.311, 7.311, 9.016], [2.437, 7.311, 9.016], [-0.0, 12.185, 7.788], [-4.874, 7.311, 7.788], [-4.874, 12.185, 7.788], [-0.0, 2.437, 7.788], [-0.0, 7.311, 7.788], [2.437, 10.961, 6.641], [-2.437, 6.087, 6.641], [-2.437, 10.961, 6.641], [-7.311, 6.087, 6.641], [2.437, 6.087, 6.641], [-2.437, 3.661, 6.641], [-2.437, 8.535, 6.641], [-7.311, 3.661, 6.641], [-7.311, 8.535, 6.641], [2.437, 8.535, 6.641], [-4.874, 4.874, 6.46], [-4.874, 9.748, 6.46], [4.874, 9.748, 6.46], [-0.0, 4.874, 6.46], [-0.0, 9.748, 6.46], [-4.873, 2.436, 5.5], [-4.873, 7.31, 5.5], [-4.873, 12.185, 5.5], [0.002, 2.436, 5.5], [0.002, 7.31, 5.5], [-0.033, 17.189, 15.82], [-2.229, 14.681, 16.488], [-2.429, 9.75, 16.626], [2.244, 14.572, 16.49], [-4.878, 17.06, 15.865], [-4.807, 12.265, 15.825], [-7.293, 9.969, 16.491], [0.029, 12.077, 15.814], [-7.332, 14.397, 16.493], [-4.944, 21.864, 15.818], [0.558, 17.959, 19.098], [0.026, 14.609, 19.214], [-0.506, 11.259, 19.1], [-0.918, 7.825, 19.071], [-2.83, 18.273, 19.237], [-3.592, 15.004, 19.26], [-3.91, 11.652, 19.076], [-6.099, 19.097, 19.251], [-6.864, 15.831, 19.238], [-7.288, 12.176, 19.002], [-1.433, 16.574, 21.867], [-1.921, 13.162, 21.867], [-2.408, 9.751, 21.867], [1.979, 16.087, 21.867], [-4.845, 17.062, 21.867], [-5.332, 13.65, 21.867], [-5.82, 10.238, 21.867], [1.491, 12.675, 21.867], [-8.744, 14.137, 21.867], [-4.358, 20.474, 21.867], [0.516, 18.036, 24.344], [0.029, 14.625, 24.344], [-0.458, 11.213, 24.344], [-0.946, 7.801, 24.344], [-2.895, 18.524, 24.344], [-3.383, 15.112, 24.344], [-3.87, 11.7, 24.344], [-6.307, 19.011, 24.344], [-6.795, 15.6, 24.344], [-7.282, 12.188, 24.344]]}, "structure_relaxed_by_DFT": {"cell_angstrom": [[4.874, 9.748, 0.0], [-9.748, 4.874, 0.0], [0.0, 0.0, 29.844]], "elements": ["Mo", "Mo", "Mo", "Mo", "Mo", "Mo", "Mo", "Mo", "Mo", "Mo", "Si", "Si", "Si", "Si", "Si", "Mo", "Mo", "Mo", "Mo", "Mo", "Mo", "Mo", "Mo", "Mo", "Mo", "Mo", "Mo", "Mo", "Mo", "Mo", "Si", "Si", "Si", "Si", "Si", "Mo", "Mo", "Mo", "Mo", "Mo", "Mo", "Mo", "Mo", "Mo", "Mo", "Mo", "Mo", "Mo", "Mo", "Mo", "Si", "Si", "Si", "Si", "Si", "Mo", "Mo", "Mo", "Mo", "Mo", "Mo", "Mo", "Mo", "Mo", "Mo", "Mo", "Mo", "Mo", "Mo", "Mo", "Si", "Si", "Si", "Si", "Si", "Mo", "Mo", "Mo", "Mo", "Mo", "Pb", "Pb", "Pb", "Pb", "Pb", "Pb", "Pb", "Pb", "Pb", "Pb", "Pb", "Pb", "Pb", "Pb", "Pb", "Pb", "Pb", "Pb", "Pb", "Pb", "Pb", "Pb", "Pb", "Pb", "Pb", "Pb", "Pb", "Pb", "Pb", "Pb", "Pb", "Pb", "Pb", "Pb", "Pb", "Pb", "Pb", "Pb", "Pb", "Pb"], "positions_angstrom": [[-3.658, 4.873, 13.792], [-3.637, 9.745, 13.813], [-8.512, 4.883, 13.806], [1.212, 4.879, 13.817], [1.223, 9.737, 13.821], [-1.232, 4.866, 13.805], [-1.233, 9.752, 13.814], [-6.086, 4.875, 13.791], [-6.092, 9.76, 13.821], [3.668, 9.744, 13.818], [-2.425, 2.428, 13.73], [-2.442, 7.313, 13.725], [-2.429, 12.184, 13.725], [-7.319, 7.321, 13.73], [2.439, 7.312, 13.713], [0.004, 12.184, 12.779], [-4.875, 7.312, 12.78], [-4.867, 12.186, 12.79], [0.002, 2.438, 12.79], [-0.004, 7.312, 12.789], [-2.434, 1.216, 11.424], [-2.436, 6.092, 11.419], [-2.434, 10.966, 11.42], [-7.311, 6.093, 11.419], [2.438, 6.091, 11.419], [-2.435, 3.655, 11.419], [-2.438, 8.53, 11.42], [-2.436, 13.404, 11.419], [-7.312, 8.532, 11.424], [2.438, 8.532, 11.419], [-4.873, 4.874, 11.423], [-4.872, 9.747, 11.439], [0.001, -0.001, 11.437], [0.001, 4.875, 11.437], [0.001, 9.749, 11.439], [-4.872, 2.435, 10.328], [-4.876, 7.313, 10.329], [-4.874, 12.183, 10.333], [0.0, 2.437, 10.332], [0.001, 7.313, 10.333], [-3.656, 4.874, 9.016], [-3.656, 9.748, 9.016], [-8.53, 4.874, 9.016], [1.218, 4.874, 9.016], [1.218, 9.748, 9.016], [-1.218, 4.874, 9.016], [-1.218, 9.748, 9.016], [-6.093, 4.874, 9.016], [-6.093, 9.748, 9.016], [3.656, 9.748, 9.016], [-2.437, 2.437, 9.016], [-2.437, 7.311, 9.016], [-2.437, 12.185, 9.016], [-7.311, 7.311, 9.016], [2.437, 7.311, 9.016], [-0.0, 12.185, 7.788], [-4.874, 7.311, 7.788], [-4.874, 12.185, 7.788], [-0.0, 2.437, 7.788], [-0.0, 7.311, 7.788], [2.437, 10.961, 6.641], [-2.437, 6.087, 6.641], [-2.437, 10.961, 6.641], [-7.311, 6.087, 6.641], [2.437, 6.087, 6.641], [-2.437, 3.661, 6.641], [-2.437, 8.535, 6.641], [-7.311, 3.661, 6.641], [-7.311, 8.535, 6.641], [2.437, 8.535, 6.641], [-4.874, 4.874, 6.46], [-4.874, 9.748, 6.46], [4.874, 9.748, 6.46], [-0.0, 4.874, 6.46], [-0.0, 9.748, 6.46], [-4.873, 2.436, 5.5], [-4.873, 7.31, 5.5], [-4.873, 12.185, 5.5], [0.002, 2.436, 5.5], [0.002, 7.31, 5.5], [-0.043, 17.204, 15.852], [-2.214, 14.631, 16.508], [-2.425, 9.745, 16.674], [2.23, 14.614, 16.509], [-4.872, 17.057, 15.912], [-4.804, 12.287, 15.861], [-7.257, 9.942, 16.496], [0.05, 12.052, 15.846], [-7.373, 14.424, 16.498], [-4.94, 21.831, 15.856], [0.562, 18.017, 19.115], [0.023, 14.625, 19.088], [-0.5, 11.228, 19.11], [-0.978, 7.799, 19.051], [-2.884, 18.324, 19.204], [-3.551, 15.048, 19.244], [-3.842, 11.705, 19.043], [-6.146, 19.076, 19.237], [-6.806, 15.797, 19.196], [-7.281, 12.186, 18.852], [-1.435, 16.569, 21.796], [-1.923, 13.157, 21.796], [-2.41, 9.745, 21.796], [1.977, 16.082, 21.796], [-4.847, 17.056, 21.796], [-5.334, 13.645, 21.796], [-5.822, 10.233, 21.796], [1.489, 12.67, 21.796], [-8.746, 14.132, 21.796], [-4.36, 20.468, 21.796], [0.514, 18.031, 24.273], [0.027, 14.619, 24.273], [-0.46, 11.208, 24.273], [-0.948, 7.796, 24.273], [-2.897, 18.519, 24.273], [-3.385, 15.107, 24.273], [-3.872, 11.695, 24.273], [-6.309, 19.006, 24.273], [-6.797, 15.594, 24.273], [-7.284, 12.182, 24.273]]}, "work_of_adhesion_is_capped": "The calculated work to part is larger than the metal's own work of cohesion, so the work of adhesion is the latter. The work to part is the interface's, and a margin of under about 0.1 J/m² doesn't settle which would break first.", "notes_on_the_results": {"warnings": ["The first layer's atoms have moved sideways against one another by 1.3 Å in rms, so that layer has turned or rearranged under the rest of the film, and the results are for that structure. In PET-MAD this placing takes 1.56 J/m² to part, against a median of 1.45 for all 16.", "Relaxed from where they part, the two sides would give 1.82 J/m². The work to part is less, since a side lies lower when it's relaxed as it was first made."]}, "run_times": ["search of a film's placings with PET-MAD (120 atoms): 126 s on 16 vCPUs (AMD EPYC).", "r²SCAN+rVV10 relaxation of a slab, 5 runs (40 to 120 atoms): 79 to 464 s each on 16 vCPUs (AMD EPYC, Intel Xeon)."]}